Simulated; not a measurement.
{"formula": "RbLaF4", "space_group": "Pnma", "property": "elastic stiffness", "method": {"name": "r²SCAN, from the stresses under strains of about 1% with the atoms relaxed, at 0 K", "program": "dft", "known_error": "In our tests of r²SCAN on semiconductors and insulators without moments, the bulk modulus was typically 6% from the measured one (167 crystals), and the shear modulus 4%, mostly too high (57)."}, "notes": ["The constants are the independent ones, in Voigt's notation, with x along a and y in the plane of a and b.", "The first three moduli are a polycrystal's, as Hill's means of Reuss's and Voigt's bounds, and they give the sound speeds and the Debye temperature. The hydrostatic bulk modulus is a single crystal's, in the limit of zero pressure. The minimum conductivity is Cahill's estimate of what vibrations alone would carry in the same solid fully disordered, at high temperature, and isn't the crystal's.", "An elastically stable crystal can still have unstable vibrations.", "The remaining notes are on the crystal's structure and ground state.", "The gap of a halide in r²SCAN is typically 25 to 35% too narrow, by our tests."], "values": {"bulk_modulus_GPa": 59.4, "shear_modulus_GPa": 25.7, "young_modulus_GPa": 67.4, "poisson_ratio": 0.31, "elastically_stable": true, "elastic_constants_GPa": {"C11": 98.1, "C12": 48.0, "C13": 44.8, "C22": 120, "C23": 34.1, "C33": 74.7, "C44": 19.7, "C55": 28.1, "C66": 28.8}, "density_g_per_cm3": 4.96, "hydrostatic_bulk_modulus_GPa": 58.0, "bulk_modulus_bounds_GPa": [58.0, 60.7], "shear_modulus_bounds_GPa": [25.0, 26.4], "universal_anisotropy_index": 0.32, "bulk_over_shear_modulus": 2.31, "young_moduli_along_x_y_z_GPa": [64.0, 93.9, 52.7], "linear_compressibilities_along_x_y_z_per_TPa": [4.02, 4.14, 9.09], "longitudinal_sound_speed_km_per_s": 4.35, "transverse_sound_speed_km_per_s": 2.28, "mean_sound_speed_km_per_s": 2.55, "debye_temperature_K": 296, "minimum_lattice_thermal_conductivity_W_per_m_K": 0.76}, "structure": {"cell": {"a": 6.466, "b": 3.858, "c": 16.136}, "sites": [["Rb", "4c", 0.2237, 0.25, 0.2009], ["La", "4c", 0.2519, 0.25, 0.9413], ["F", "4c", 0.0957, 0.25, 0.8108], ["F", "4c", 0.1085, 0.25, 0.3692], ["F", "4c", 0.1344, 0.25, 0.5375], ["F", "4c", 0.4997, 0.25, 0.4436]], "relaxed_in": "r²SCAN", "starting_structure": "a measured one from the Crystallography Open Database"}, "ground_state": {"method": "r²SCAN", "program": "dft", "energy_above_hull_meV_per_atom": 0, "magnetic_order": "none"}, "run_times": {"this_property": ["r²SCAN relaxation in a fixed cell for the elastic constants, 4 runs (24 atoms, 48 k-points): from 37 s (5 steps) to 1.8 min (4 steps) on 4 vCPUs, summing to 4.4 min.", "r²SCAN relaxation in a fixed cell for the elastic constants, 2 runs (24 atoms, 48 k-points): 12 s (3 steps) and 19 s (4 steps) on 16 vCPUs (AMD EPYC).", "r²SCAN relaxation in a fixed cell for the elastic constants (24 atoms, 48 k-points, 5 steps): 3 s on one H100 GPU.", "Together these used 26 vCPU-minutes and 3 s of an H100."]}}